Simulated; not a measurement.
{"material": "Li(110) on Ti₂N(110) (anti-rutile structure)", "family": "metal films on conducting carbides and nitrides", "design": {"metal": "Li(110)", "substrate": "Ti2N(110)"}, "interface": "Li(110) on Ti₂N(110) (anti-rutile structure)", "metal_structure": "bcc", "model": "A clean film on a clean face, at 0 K. It is strained to a common cell with at least six of its atoms to a layer, and never to a smaller one or a multiple of that, even where the two lattices match, so it usually meets the face at many different sites. The work of adhesion is the work to part them, or twice the metal's surface energy if that is less. The contact angle follows from it by the Young–Dupré equation.", "method": "r²SCAN+rVV10 with PAW at 450 eV, in the DFT code. The learned potential PET-MAD searched for the face's reconstruction and the film's placing, and DFT relaxed the lowest that it found, with the ceramic's lower half held and the film's outer layers rigid. There is no dipole correction. Each material's crystal and surface energy, and an insulator's band edges, were calculated once beforehand, and aren't among this design's timed runs.", "check_against_measurements": {"summary": "The work of adhesion was compared with published wetting, mostly read at second hand (Samsonov 1980, Xiao 1996, Nicholas 1998, Frage 2002, and others). Nearly all is of liquid drops, whose works were divided by 0.78, the median ratio of the liquids' measured tensions to the calculated surface energies. Only six pairs on these crystals were scored, too few for a verdict. Changes between Ag, Cu, Co and Ni on TiN were 0.89 J/m² off, against 1.68 for predicting none. The one change of substrate was 2.7 J/m² off, against a single doubtful angle for Co on ZrN, so the least change is supported only for a change of metal. On TiN and TiC, Ag, Cu, Co and Sn came out 0.5 to 1.2 J/m² too high. Pairs that reacted in the laboratory or were disputed were left out, though some are allowed here, such as Co on TiC. The angle was not scored, and the height is unchecked. Those six are all on the rock salt structure. Two that were found later, Cu on Mo₂C and Ag on Ti₂SnC, were missed by 0.1 and 0.2 J/m². The second was calculated to wet fully, so its value is just twice silver's surface energy. The other structures are unchecked, as are films of Sb, Bi and compounds.", "properties": {"work of adhesion": {"bar": "missed, with an error in a change of 1.30 J/m² where at most 0.45 was allowed, on 4 independent changes where 8 were needed", "least_change_taken_as_resolved": "1.5 J/m²"}}}, "caution": "Some of these results are doubtful; see the notes after them.", "work_of_adhesion_J_per_m2": 1.1, "work_to_part_J_per_m2": 2.22, "work_to_part_before_sides_relax_J_per_m2": 2.66, "work_to_part_by_PET_MAD_J_per_m2": 1.87, "given_back_as_sides_relax_J_per_m2": {"film": 0.4, "ceramic": 0.05}, "contact_angle_degrees": 0, "metal_surface_energy_J_per_m2": 0.55, "ceramic_surface_energy_mean_of_both_faces_J_per_m2": 2.87, "first_layer_above_highest_ceramic_atom_angstrom": 1.49, "first_layer_to_nearest_ceramic_atom": {"Li–Ti": {"least_angstrom": 2.87, "mean_angstrom": 2.97, "film_atoms": 10, "film_atoms_near_the_least": 10, "near_means_within_angstrom": 0.35}, "Li–N": {"least_angstrom": 1.96, "mean_angstrom": 3.06, "film_atoms": 10, "film_atoms_near_the_least": 4, "near_means_within_angstrom": 0.35}}, "in_the_top_angstrom_of_a_cell_of_the_bare_face": "1 Ti", "area_angstrom2": 84.1, "film_principal_strains": [0.0129, -0.0271], "angle_as_laid_between_film_shortest_in_plane_bond_and_face_shortest_repeat_degrees": 44.7, "k_mesh": [4, 3, 1], "crystals": ["Ti₂N is indexed in P42/mnm, with a = 4.925 Å, c = 3.019 Å, as DFT relaxed it. It started from the Crystallography Open Database's entry 1100031, which PET-MAD relaxed first."], "structure_relaxed_by_PET_MAD": {"cell_angstrom": [[-6.965, 3.019, 0.0], [-6.965, -9.056, 0.0], [0.0, 0.0, 29.852]], "elements": ["Ti", "Ti", "Ti", "Ti", "N", "N", "N", "N", "Ti", "Ti", "Ti", "Ti", "Ti", "Ti", "Ti", "Ti", "N", "N", "N", "N", "Ti", "Ti", "Ti", "Ti", "Ti", "Ti", "Ti", "Ti", "Ti", "Ti", "Ti", "Ti", "Ti", "Ti", "Ti", "Ti", "N", "N", "N", "N", "N", "N", "N", "N", "Ti", "Ti", "Ti", "Ti", "Ti", "Ti", "Ti", "Ti", "N", "N", "N", "N", "Ti", "Ti", "Ti", "Ti", "Ti", "Ti", "Ti", "Ti", "N", "N", "N", "N", "Ti", "Ti", "Ti", "Ti", "Li", "Li", "Li", "Li", "Li", "Li", "Li", "Li", "Li", "Li", "Li", "Li", "Li", "Li", "Li", "Li", "Li", "Li", "Li", "Li", "Li", "Li", "Li", "Li", "Li", "Li", "Li", "Li", "Li", "Li", "Li", "Li", "Li", "Li", "Li", "Li", "Li", "Li", "Li", "Li"], "positions_angstrom": [[-10.447, -6.04, 5.5], [-10.447, -3.021, 5.5], [-3.482, -0.002, 5.5], [-3.482, -3.021, 5.5], [-10.449, -4.53, 6.791], [-10.449, -1.511, 6.791], [-3.484, 1.507, 6.791], [-3.484, -1.511, 6.791], [-12.555, -4.53, 6.793], [-5.59, -4.53, 6.793], [-5.59, 1.507, 6.793], [-5.59, -1.511, 6.793], [-8.343, -4.53, 6.791], [-8.343, -1.511, 6.791], [-8.343, -7.548, 6.791], [-1.378, -1.511, 6.791], [-6.966, -6.039, 6.722], [-6.966, -3.02, 6.722], [-6.966, 3.017, 6.722], [-6.966, -0.002, 6.722], [-10.448, -6.038, 8.202], [-10.448, -3.02, 8.202], [-3.483, -0.001, 8.202], [-3.483, -3.02, 8.202], [-6.966, -6.037, 8.864], [-6.966, -3.019, 8.864], [-0.001, -0.0, 8.864], [-6.966, -0.0, 8.864], [-9.032, -4.528, 10.272], [-9.032, -1.509, 10.272], [-9.032, -7.546, 10.272], [-2.067, -1.509, 10.272], [-11.863, -4.528, 10.272], [-4.898, -4.528, 10.272], [-4.898, 1.509, 10.272], [-4.898, -1.509, 10.272], [-6.965, -4.528, 10.272], [-6.965, -1.509, 10.272], [-6.965, -7.546, 10.272], [-6.965, 1.509, 10.272], [-10.447, -6.037, 10.272], [-10.447, -3.019, 10.272], [-3.482, 0.0, 10.272], [-3.482, -3.019, 10.272], [-6.96, -6.036, 11.676], [-6.961, -3.017, 11.676], [-6.96, 3.02, 11.677], [-6.96, 0.002, 11.677], [-10.452, -6.04, 12.352], [-10.453, -3.02, 12.352], [-3.488, -0.002, 12.354], [-3.488, -3.019, 12.353], [-10.453, -4.529, 13.812], [-10.456, -1.507, 13.812], [-3.487, 1.506, 13.814], [-3.489, -1.508, 13.814], [-12.539, -4.529, 13.722], [-5.577, -4.525, 13.721], [-5.574, 1.51, 13.724], [-5.576, -1.506, 13.724], [-8.365, -4.527, 13.702], [-8.367, -1.506, 13.698], [-8.364, -7.545, 13.699], [-1.401, -1.508, 13.696], [-6.968, -6.036, 13.784], [-6.971, -3.016, 13.783], [-6.969, 3.019, 13.786], [-6.971, 0.002, 13.788], [-10.433, -6.04, 15.142], [-10.441, -3.017, 15.143], [-3.467, -0.002, 15.15], [-3.476, -3.016, 15.147], [-12.076, -1.494, 17.274], [-8.866, -4.562, 17.298], [-7.001, -6.041, 15.771], [-11.997, -4.534, 17.28], [-12.01, -7.53, 17.312], [-14.001, -6.036, 15.777], [-14.0, -9.04, 15.777], [-12.078, -10.546, 17.29], [-15.889, -10.591, 17.347], [-7.032, -3.0, 15.764], [-3.771, -2.903, 19.436], [-10.486, -2.826, 19.345], [-7.087, -3.438, 19.306], [-13.729, -3.342, 19.338], [-10.35, -5.788, 19.422], [-8.856, -7.57, 17.408], [-13.746, -6.377, 19.412], [-10.609, -8.884, 19.481], [-15.886, -7.58, 17.45], [-13.994, -9.472, 19.379], [-12.083, -1.587, 21.896], [-9.994, -3.7, 21.896], [-7.904, -5.813, 21.896], [-12.78, -4.908, 21.896], [-10.69, -7.021, 21.896], [-15.566, -6.115, 21.896], [-13.476, -8.228, 21.896], [-11.387, -10.341, 21.896], [-16.262, -9.436, 21.896], [-7.208, -2.493, 21.896], [-4.77, -2.946, 24.352], [-9.645, -2.04, 24.352], [-7.556, -4.153, 24.352], [-12.431, -3.247, 24.352], [-10.342, -5.36, 24.352], [-8.252, -7.473, 24.352], [-13.128, -6.568, 24.352], [-11.038, -8.681, 24.352], [-15.914, -7.775, 24.352], [-13.824, -9.888, 24.352]]}, "structure_relaxed_by_DFT": {"cell_angstrom": [[-6.965, 3.019, 0.0], [-6.965, -9.056, 0.0], [0.0, 0.0, 29.852]], "elements": ["Ti", "Ti", "Ti", "Ti", "N", "N", "N", "N", "Ti", "Ti", "Ti", "Ti", "Ti", "Ti", "Ti", "Ti", "N", "N", "N", "N", "Ti", "Ti", "Ti", "Ti", "Ti", "Ti", "Ti", "Ti", "Ti", "Ti", "Ti", "Ti", "Ti", "Ti", "Ti", "Ti", "N", "N", "N", "N", "N", "N", "N", "N", "Ti", "Ti", "Ti", "Ti", "Ti", "Ti", "Ti", "Ti", "N", "N", "N", "N", "Ti", "Ti", "Ti", "Ti", "Ti", "Ti", "Ti", "Ti", "N", "N", "N", "N", "Ti", "Ti", "Ti", "Ti", "Li", "Li", "Li", "Li", "Li", "Li", "Li", "Li", "Li", "Li", "Li", "Li", "Li", "Li", "Li", "Li", "Li", "Li", "Li", "Li", "Li", "Li", "Li", "Li", "Li", "Li", "Li", "Li", "Li", "Li", "Li", "Li", "Li", "Li", "Li", "Li", "Li", "Li", "Li", "Li"], "positions_angstrom": [[-10.447, -6.04, 5.5], [-10.447, -3.021, 5.5], [-3.482, -0.002, 5.5], [-3.482, -3.021, 5.5], [-10.449, -4.53, 6.791], [-10.449, -1.511, 6.791], [-3.484, 1.507, 6.791], [-3.484, -1.511, 6.791], [-12.555, -4.53, 6.793], [-5.59, -4.53, 6.793], [-5.59, 1.507, 6.793], [-5.59, -1.511, 6.793], [-8.343, -4.53, 6.791], [-8.343, -1.511, 6.791], [-8.343, -7.548, 6.791], [-1.378, -1.511, 6.791], [-6.966, -6.039, 6.722], [-6.966, -3.02, 6.722], [-6.966, 3.017, 6.722], [-6.966, -0.002, 6.722], [-10.448, -6.038, 8.202], [-10.448, -3.02, 8.202], [-3.483, -0.001, 8.202], [-3.483, -3.02, 8.202], [-6.966, -6.037, 8.864], [-6.966, -3.019, 8.864], [-0.001, -0.0, 8.864], [-6.966, -0.0, 8.864], [-9.032, -4.528, 10.272], [-9.032, -1.509, 10.272], [-9.032, -7.546, 10.272], [-2.067, -1.509, 10.272], [-11.863, -4.528, 10.272], [-4.898, -4.528, 10.272], [-4.898, 1.509, 10.272], [-4.898, -1.509, 10.272], [-6.965, -4.528, 10.272], [-6.965, -1.509, 10.272], [-6.965, -7.546, 10.272], [-6.965, 1.509, 10.272], [-10.447, -6.037, 10.272], [-10.447, -3.019, 10.272], [-3.482, 0.0, 10.272], [-3.482, -3.019, 10.272], [-6.963, -6.038, 11.669], [-6.963, -3.019, 11.668], [-6.963, 3.018, 11.669], [-6.963, 0.0, 11.67], [-10.454, -6.04, 12.356], [-10.454, -3.02, 12.355], [-3.49, -0.002, 12.356], [-3.49, -3.02, 12.356], [-10.453, -4.531, 13.789], [-10.453, -1.511, 13.79], [-3.487, 1.505, 13.792], [-3.488, -1.511, 13.792], [-12.546, -4.53, 13.717], [-5.582, -4.529, 13.718], [-5.582, 1.509, 13.72], [-5.582, -1.509, 13.72], [-8.359, -4.531, 13.706], [-8.36, -1.511, 13.705], [-8.359, -7.549, 13.702], [-1.396, -1.511, 13.7], [-6.971, -6.04, 13.778], [-6.972, -3.02, 13.776], [-6.972, 3.017, 13.782], [-6.972, -0.0, 13.78], [-10.446, -6.041, 15.126], [-10.449, -3.022, 15.124], [-3.48, -0.003, 15.131], [-3.486, -3.021, 15.128], [-12.085, -1.536, 17.167], [-8.845, -4.546, 17.198], [-6.988, -6.053, 15.745], [-12.049, -4.577, 17.211], [-12.068, -7.576, 17.24], [-13.97, -6.044, 15.753], [-13.974, -9.044, 15.747], [-12.113, -10.576, 17.206], [-15.828, -10.573, 17.233], [-6.996, -3.016, 15.738], [-3.725, -2.902, 19.335], [-10.476, -2.82, 19.256], [-7.048, -3.431, 19.258], [-13.771, -3.338, 19.293], [-10.36, -5.805, 19.336], [-8.851, -7.562, 17.304], [-13.833, -6.346, 19.366], [-10.548, -8.905, 19.382], [-15.854, -7.566, 17.327], [-14.037, -9.449, 19.352], [-12.083, -1.583, 21.876], [-9.994, -3.696, 21.876], [-7.904, -5.809, 21.876], [-12.78, -4.903, 21.876], [-10.69, -7.016, 21.876], [-15.566, -6.111, 21.876], [-13.476, -8.224, 21.876], [-11.387, -10.337, 21.876], [-16.262, -9.431, 21.876], [-7.208, -2.488, 21.876], [-4.77, -2.941, 24.333], [-9.646, -2.036, 24.333], [-7.556, -4.149, 24.333], [-12.432, -3.243, 24.333], [-10.342, -5.356, 24.333], [-8.252, -7.469, 24.333], [-13.128, -6.564, 24.333], [-11.038, -8.676, 24.333], [-15.914, -7.771, 24.333], [-13.824, -9.884, 24.333]]}, "work_of_adhesion_is_capped": "The calculated work to part is larger than the metal's own work of cohesion, so the work of adhesion is the latter. The work to part is the interface's, and a margin of under about 0.1 J/m² doesn't settle which would break first.", "notes_on_the_results": {"warnings": ["The first layer's atoms have moved sideways against one another by 1.0 Å in rms, so that layer has turned or rearranged under the rest of the film, and the results are for that structure. In PET-MAD this placing takes 1.87 J/m² to part, against a median of 1.80 for all 16.", "Relaxed from where they part, the two sides would give 2.29 J/m². The work to part is less, since a side lies lower when it's relaxed as it was first made.", "In every placing that PET-MAD tried, some atom left its layer, so this interface is not abrupt."]}, "run_times": ["search of a film's placings with PET-MAD (112 atoms): 109 s on 16 vCPUs (Intel Xeon).", "r²SCAN+rVV10 relaxation of a slab, 6 runs (40 to 112 atoms): 21 to 587 s each on 16 vCPUs (AMD EPYC)."]}